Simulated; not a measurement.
{"title": "A matched pair for the selective deposition of HfO₂: HfCl₄, with no inhibitor, on NiSi(010) and on SiO₂", "precursor": "HfCl₄ [hafnium tetrachloride]", "series": ["Selective deposition: HfCl₄ [hafnium tetrachloride], with no inhibitor, on two surfaces. The first is each member in turn, and the second is amorphous SiO₂ with 4.1 OH per nm²", "Selective deposition: each precursor, with no inhibitor, on two surfaces. The first is bare NiSi(010), in the setting Pnma, whose b is the shortest axis, and the second is amorphous SiO₂ with 4.1 OH per nm²"], "method": "Plane-wave PAW DFT, on periodic slabs. Learned potentials quenched any glass and proposed the poses and paths, and r²SCAN+rVV10 refined the lowest, so it gives the structures, bond lengths and charges. The other functionals' energies are single points on those structures, with hybrids only where the slab has a gap. A lower pose or path may exist, and only a few sorts of first reaction were searched.", "known_errors": "Such calculations failed our test of whether they predict a measured selectivity. A kinetic rule, which we fixed beforehand, turned their energies into a call of growth on one surface, on the other, or with no selectivity. It was right for 22 of 50 published cases (44%), where always saying “no selectivity” is right for 25. Of the 25 selective cases it got 6 and had 3 backwards, and it called 9 of the other 25 selective. Where all the functionals agreed it was right for 19 of 38. On 24 further cases it got 11, as does that same guess. This tests the slabs, the energies and that rule together, and says nothing of any one energy's accuracy. The simpler comparisons of rates that are given here weren't tested themselves, and neither they nor the methods' agreement should be read as a forecast of whether or where a film grows. Each surface is one small, ideal patch, which is taken to stay as it is. A rate is that of the most reactive site that was found, however scarce, so a face with few such sites can seem as reactive as one with many. Steps, grain boundaries, dirt, later reactions, the precursor's decomposition in the gas and the growth of nuclei are left out, so a ratio of first steps' rates isn't a film's selectivity. This method's transition states missed our check against measurements: r²SCAN+rVV10 put 18 of 19, mostly of small molecules on silicon and metals, lower against the gas than experiments do, and was off by 0.38 eV on average (76% of their mean size, or 3.7 decades in a rate at 250 °C), and rev-vdW-DF2 by 0.30 eV (59%). A second check judged r²SCAN+rVV10's mean errors by pass marks that we fixed beforehand. Its measurements are mostly of small molecules, and its desorptions mostly of weakly bound ones, near 200 K. The 55 free-energy barriers to desorption from metals were 22% off, mostly too high, which passes, but is no better than guessing one value for all (rev-vdW-DF2 was 30% off, mostly too low, and misses). Without Au and Ag r²SCAN+rVV10's error is 32%, which would miss. The 31 on bare oxides and graphite were 18% off, which passes (rev-vdW-DF2 was 29% off, and misses). The 20 prefactors of desorption were 1.5 decades off, mostly too high, which only just passes, but is no better than guessing one value for all. The 16 free-energy barriers to a first reaction on metals were 26% off, mostly too low, which misses (rev-vdW-DF2 was 26% off, mostly too low, and misses). The 14 free-energy barriers to a layer's decomposition on metals were 51% off, mostly too high, which misses, and is no better than guessing one value for all (rev-vdW-DF2 was 50% off, and misses). The worst was four times too high, in a perfect layer that left its fragments no free site, and 3 more layers gave no value. The 10 chances that a precursor reacts at a collision were 4.2 decades off, too high in 8, which misses, and is no better than guessing one value for all (rev-vdW-DF2 was 4.0 decades off, too high in 8, and misses). About half of those references are our estimates from the dose that saturates a face, whereas the calculation is for its best site. The 12 chances that H₂ or CH₄ reacts at a collision with a metal were 1.6 decades off, too high in 12, which passes (rev-vdW-DF2 was 1.0 decades off, too high in 10, and passes). The 43 full layers' densities were 27% off, which misses. On metals the outcome was right for 42 of 43 molecules that react on heating, and 18 of 27 that leave whole, which misses. Another 5 of its slowest cases hadn't ended. No rate was checked for a precursor of Mo, Ru or Hf, on a native oxide, or for any precursor on a layer. The NiSi(010) slab isn't in its lowest form. The values here count from the slab as it was prepared, unless they say otherwise. We didn't test whether a state has taken a lower form. The SiO₂ slab isn't in its lowest form. The values here count from the slab as it was prepared, unless they say otherwise.", "definitions": "Energies are electronic ones, in eV, with no zero-point term. A binding energy, a top and a reaction energy count from the surface and the molecule apart, and are negative where they lie lower. A reaction's top is its highest saddle, or what stands in for one, and its products may lie higher still. Its barrier is that top above the whole molecule's bound state, as it's given. No barrier was searched between that state and the gas or a path's start, so the desorption barrier is taken as the binding's size. A reaction's values are those of the site where its path was followed, and its product may lie lower at another. A table of the fastest reaction's rates takes each method's own fastest at each temperature. A star marks what is bound to the surface, and ·H a molecule or ligand that has taken up a hydrogen.", "rates": {"about": "Rates are by transition-state theory, from each named method's energies on r²SCAN+rVV10's structures, with a value for each temperature. The spread is the range of the methods' logarithms. rev-vdW-DF2 and optB88-vdW are close kin, so their agreement shows little. Gases are ideal, with their translation, rigid rotation, symmetry number and spin. Calculated vibrations are r²SCAN+rVV10's harmonic ones, of the whole molecule and of the surface's light atoms that it engages. A small imaginary one counts as real, and any under 50 cm⁻¹ is raised to that. Every site is taken to cover 0.2 nm², to match the calculated one, to ignore its neighbours and to trap each molecule that strikes it while it's empty. Desorption follows from that by detailed balance. “At once” marks a constant over kT/h, about 10¹³ s⁻¹, where this theory fails and no spread is given. A reaction's rate is how fast an unreacted site is converted for good, if that were its only reaction. A product can fall back until its by-product leaves, or until a further step uses it up, which is assumed to take a second. Only the time that a site spends unreacted is counted, so a rate can exceed that step's. The rate includes the wait for a molecule, so it can't exceed the collisions, and methods that all reach that limit may still differ on the barrier. Tunnelling, other conformers and a weakly bound molecule's free gliding are left out, so the spread isn't the whole error. These are single steps on an ideal face, and not rates of growth.", "celsius": [150, 250, 350], "pressures_Pa": {"precursor": 10}}, "surfaces": {"NiSi(010)": {"is": "bare NiSi(010), in the setting Pnma, whose b is the shortest axis", "note": "This five-layer slab takes a (1×2) distortion of up to 0.5 Å, which is calculated and not a measured one, and an adsorbate can change it.", "work_function_eV": {"r²SCAN+rVV10": 4.78}}, "SiO₂": {"is": "amorphous SiO₂ with 4.1 OH per nm²", "note": "This is one patch of 1.5 nm² of one glass, whose sites differ from each other and from other patches'. It has strained small rings, and hollows about 5 Å deep.", "slab's_band_edges_from_the_vacuum_eV": {"r²SCAN+rVV10": {"highest_filled": -8.15, "lowest_empty": -1.93}, "HSE06-D3(BJ)": {"highest_filled": -9.09, "lowest_empty": -1.75}}}}, "precursor_on_the_clean_surfaces": {"NiSi(010)": {"cell": "1.13 nm², 80 atoms before the gas, 3×3 k-points and 510 eV", "doubts": ["Some of these results are doubtful; see the notes after them."], "whole_molecule": {"held_by": "1 bond between its Cl and the face's Si, 1 bond between its Hf and the face's Si and 3 bonds between its Cl and the face's Ni", "shortest_distances_Å": {"its Cl to the face's Si": 2.19, "its Hf to the face's Si": 2.78, "its Cl to the face's Ni": 2.28}, "its_most_stretched_bond": "Hf–Cl, by 15%", "bader_charge_of_the_bound_molecule_e": -0.44, "binding_energy_eV": {"r²SCAN+rVV10": -2.23, "rev-vdW-DF2": -1.68, "optB88-vdW": -1.62, "spread": "0.61 eV (27%)"}, "vibrations": "calculated", "desorption": {"log10_prefactor_per_second_at_250_C": 18.1, "log10_rate_constant_per_second": {"r²SCAN+rVV10": [-7.1, -2.3, 1.0], "rev-vdW-DF2": [-0.7, 2.9, 5.4], "optB88-vdW": [0.1, 3.5, 5.9], "spread": [7.2, 5.8, 4.9]}}}, "fastest_reaction_by_r²SCAN+rVV10_at_250_C": {"equation": "HfCl₄ → HfCl₃* + Cl*, with further changes of bonds", "doubts": ["Some of these results are doubtful; see the notes after them."], "sort": "scission of its Hf–Cl bond", "lengths_at_its_top_Å": {"Hf–Cl, parting": 3.56}, "bader_charge_of_the_gas's_atoms_at_its_end_e": -0.5, "barrier_eV": {"r²SCAN+rVV10": 0.49, "rev-vdW-DF2": 0.38, "optB88-vdW": 0.36, "spread": "0.13 eV (27%)"}, "top_eV": {"r²SCAN+rVV10": -1.74, "rev-vdW-DF2": -1.31, "optB88-vdW": -1.26, "spread": "0.48 eV (28%)"}, "reaction_energy_eV": {"r²SCAN+rVV10": -1.74, "rev-vdW-DF2": -1.31, "optB88-vdW": -1.27, "spread": "0.47 eV (27%)"}, "vibrations": "calculated", "log10_prefactor_per_second_at_250_C": 13.2, "notes_on_the_results": {"doubts": ["By r²SCAN+rVV10 at 250 °C its product mostly falls back, so its rate rests on the assumed further step, and would be higher if that is quicker, as when its parts move apart on the metal or one of them desorbs.", "Its product is only a shoulder just past the saddle, and no settled form of it was found.", "Bonds other than its own changed too, and the energies include that."]}}, "log10_rate_of_the_fastest_reaction_per_site_per_second": {"r²SCAN+rVV10": [-4.7, -3.6, -2.9], "rev-vdW-DF2": [-3.4, -2.6, -3.3], "optB88-vdW": [-3.1, -2.4, -3.6], "spread": [1.6, 1.2, 0.7]}, "notes_on_the_results": {"doubts": ["The face has rearranged under the bound molecule, in that 2 of its Ni–Si and 1 of its Si–Si bonds parted. The binding includes that, and no barrier to it was searched for."]}}, "SiO₂": {"cell": "1.45 nm², 101 atoms before the gas, 1×1 k-points and 540 eV", "whole_molecule": {"held_by": "2 bonds between its Hf and the face's O and 2 hydrogen bonds between its Cl and the face's H", "shortest_distances_Å": {"its Hf to the face's O": 2.32, "its Cl to the face's H": 2.36}, "its_most_stretched_bond": "Hf–Cl, by 6%", "bader_charge_of_the_bound_molecule_e": -0.04, "binding_energy_eV": {"r²SCAN+rVV10": -1.32, "rev-vdW-DF2": -1.03, "optB88-vdW": -1.28, "HSE06-D3(BJ)": -1.36, "ωB97M-V": -1.44, "spread": "0.41 eV (31%)"}, "vibrations": "calculated", "desorption": {"log10_prefactor_per_second_at_250_C": 17.4, "log10_rate_constant_per_second": {"r²SCAN+rVV10": [3.0, 5.7, 7.6], "rev-vdW-DF2": [6.4, 8.5, 9.9], "optB88-vdW": [3.5, 6.2, 8.0], "HSE06-D3(BJ)": [2.5, 5.4, 7.3], "ωB97M-V": [1.6, 4.6, 6.7], "spread": [4.8, 3.9, 3.2]}}}, "fastest_reaction_by_r²SCAN+rVV10_at_250_C": {"equation": "O–H* + HfCl₄ → O–HfCl₃* + HCl", "sort": "exchange of its Cl with the face's O–H", "lengths_at_its_top_Å": {"O–H, parting": 1.39, "H–Cl, forming": 1.43, "Hf–O, forming": 2.1}, "barrier_eV": {"r²SCAN+rVV10": 0.59, "rev-vdW-DF2": 0.57, "optB88-vdW": 0.59, "HSE06-D3(BJ)": 0.63, "ωB97M-V": 0.72, "spread": "0.15 eV (25%)"}, "top_eV": {"r²SCAN+rVV10": -0.73, "rev-vdW-DF2": -0.47, "optB88-vdW": -0.69, "HSE06-D3(BJ)": -0.73, "ωB97M-V": -0.72, "spread": "0.26 eV (36%)"}, "reaction_energy_with_the_by_product_in_the_gas_eV": {"r²SCAN+rVV10": -0.56, "rev-vdW-DF2": -0.43, "optB88-vdW": -0.59, "HSE06-D3(BJ)": -0.66, "ωB97M-V": -0.67, "spread": "0.24 eV (43%)"}, "desorption_barrier_of_the_by_product_eV": {"r²SCAN+rVV10": 0.5, "rev-vdW-DF2": 0.4, "optB88-vdW": 0.49, "HSE06-D3(BJ)": 0.43, "ωB97M-V": 0.49, "spread": "0.10 eV (20%)"}, "vibrations": "calculated", "log10_prefactor_per_second_at_250_C": 12.5}, "log10_rate_of_the_fastest_reaction_per_site_per_second": {"r²SCAN+rVV10": [4.2, 4.1, 4.0], "rev-vdW-DF2": [4.1, 3.7, 3.1], "optB88-vdW": [4.2, 4.1, 4.0], "HSE06-D3(BJ)": [4.2, 4.1, 4.0], "ωB97M-V": [4.1, 4.1, 4.0], "spread": [0.1, 0.4, 0.9]}}}, "comparison": {"about": "These are calculated steps on ideal slabs, and no forecast of whether or where a film grows, even where the methods agree. A rule that we built on such steps called 22 of 50 published cases of selective deposition rightly (44%), where always saying “no selectivity” gets 25. What follows comes from the same states as the rates above. The precursor's uptake is how often an empty site gains it for at least a second. Where the bound molecule stays that long, every collision is assumed to count, less any that a calculated saddle before that state turns back. Otherwise it's the collisions times the chance of its likeliest reaction that leaves its central atom there. It has a range where a product can fall back or carry that atom off, or where the whole molecule, if it ignored its neighbours, would fill most sites but leaves within a second, as the further step that uses that state up takes a second or no time. Where r²SCAN+rVV10 has a by-product leave within that second, its calculated exit is the further step, and gives no range.", "log10_of_the_precursor's_uptake_on_NiSi(010)_over_that_on_SiO₂": {"r²SCAN+rVV10": [0.0, 0.0, "-3.8 to 0.0"], "rev-vdW-DF2": [0.1, "-5.1 to 0.4", "-6.3 to 1.0"], "optB88-vdW": ["-3.2 to 0.0", "-5.9 to 0.0", "-7.6 to 0.1"], "spread": [3.3, 5.9, 3.8]}, "at_250_C": "By r²SCAN+rVV10, on NiSi(010) the precursor binds by 2.2 eV and stays, and is assumed to be taken up at every collision, which is an upper limit, as any barrier on its way in is left out. On NiSi(010) the face has to rearrange to reach its bound state. On SiO₂ the precursor is taken up by reacting (O–H* + HfCl₄ → O–HfCl₃* + HCl), at about 10^4 s⁻¹. Its calculated uptake is within tenfold on the two by r²SCAN+rVV10, but left undecided between the two by rev-vdW-DF2 and optB88-vdW. It's over 1 s⁻¹ on both by r²SCAN+rVV10."}, "run_times": {"about": "Measured hours of all the calculations that this pair draws on, most of which other records share. A card is a GPU.", "programs": ["dft", "dft", "PET-MAD-S 1.6.0", "simple-dftd3 1.7"], "r²SCAN+rVV10": {"core_hours": 77.63}, "rev-vdW-DF2": {"core_hours": 8.7}, "optB88-vdW": {"core_hours": 12.11}, "HSE06-D3(BJ)": {"core_hours": 0.09, "card_hours": 0.02}, "ωB97M-V": {"core_hours": 0.2, "card_hours": 0.05}, "searches, and other runs": {"core_hours": 52.04, "card_hours": 0.03}}}